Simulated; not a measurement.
{"formula": "Rb3IO5", "space_group": "Cmcm", "property": "spin–orbit splittings at the band edges", "method": {"name": "r²SCAN with spin–orbit coupling", "program": "dft", "known_error": "In our tests on 11 semiconductors with no atom heavier than tellurium, r²SCAN's split-off energies were typically 5% under the measured ones (in Carrier and Wei, arXiv:cond-mat/0403409), while its gaps are usually too narrow, and its spin splittings have had only one test against measurement (Sakano et al., arXiv:1205.3005)."}, "notes": ["The bands, and so the gap, were made self-consistent with spin–orbit coupling, with no atom moved.", "The crystal has an inversion, which with time reversal keeps every level twofold, so no band's spins are split.", "The remaining notes are on the crystal's structure and ground state.", "The gap in r²SCAN is typically 20 to 30% too narrow, by our tests."], "structure": {"cell": {"a": 9.315, "b": 8.506, "c": 8.828}, "sites": [["Rb", "4c", 0, 0.197, 0.25], ["Rb", "8e", 0.2679, 0, 0], ["I", "4c", 0, 0.7369, 0.25], ["O", "4c", 0, 0.5216, 0.25], ["O", "8f", 0, 0.1639, 0.566], ["O", "8g", 0.1999, 0.741, 0.25]], "relaxed_in": "r²SCAN", "starting_structure": "a calculated one from the Materials Cloud three-dimensional crystals database, as copied in the data set Massive Atomic Diversity"}, "values": {"r²SCAN_gap_without_the_coupling_eV": 2.7, "r²SCAN_gap_with_the_coupling_eV": 2.71, "valence_top_at": "Γ", "conduction_bottom_at": "Γ", "valence_spin_splitting_meV": 0, "valence_spin_splitting_coefficient_α_eV_Å": 0, "conduction_spin_splitting_meV": 0, "conduction_spin_splitting_coefficient_α_eV_Å": 0}, "ground_state": {"method": "r²SCAN", "program": "dft", "energy_above_hull_meV_per_atom": 0, "magnetic_order": "none"}, "notes_on_the_results": {"notes": ["Without the coupling, neither edge is a threefold level that lies clear of the other bands, so no split-off energy is given."]}, "run_times": {"this_property": ["r²SCAN+SOC single point with band energies (18 atoms, 32 k-points, with a search for the band edges over many further k-points): 21 s on 16 vCPUs (AMD EPYC)."]}}